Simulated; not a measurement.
{"material": "amorphous SiO₂/largely crystalline HfO₂ with an oxide layer of 75% Ce and 25% Lu", "family": "dipole layers between amorphous silica and largely crystalline hafnia", "design": {"dopant": "Lu", "codopant": "Ce", "share": 75}, "added_cations_1e14_per_cm2": {"Ce": 5.44, "Lu": 1.81}, "method": "Learned potentials made this structure. NEP89 quenched the two films, and PET-MAD relaxed them, and then, with every mass set to 25 u, melted the middle of the stack at 5000 K, held it at 3200 K for 4.5 ps, cooled it to 1400 K in 9 ps and then to 100 K, and relaxed it. r²SCAN at 500 eV (PAW, Γ point, dipole correction) then relaxed it for up to 12 steps, towards 0.12 eV/Å. Atoms tagged 0 stayed where the potentials put them, and those tagged 2 moved as one body. The undoped stacks' and crystalline oxides' values were calculated beforehand in the DFT code, with the same PAW files. A threshold shift is the vacuum step of a blank, which is the same stack with a layer of HfO₂, less this stack's.", "check_against_measurements": "This method missed its check: for six elements, differences between mean shifts were 0.32 V off, where 0.25 was allowed and predicting no change gives 0.44. That supports a large change's direction, and not its size. The other quantities are unchecked. No measured shift was compared for Ce. No measured shift was compared for Lu.", "limits": "There is no silicon channel, gate metal or fixed charge, and the layer was put at the interface by hand. The potentials have no explicit long-range electrostatics. PET-MAD's energies favour large dipoles more than r²SCAN's do, so it probably exaggerates differences between layers. The slab's free faces can set its gap. The melt's height is fixed by an assumed volume for each oxide, which the added thickness mostly repeats.", "note": "This is one small glass. Its step scatters from glass to glass by 0.6 to 1.2 V, depending on the layer, so only the mean of many is a prediction. A state's shares are as the DFT code divides it among the atoms, and another division would give other shares.", "zero_of_the_shifts": "The blank only adds HfO₂ to HfO₂, which should shift nothing, yet its vacuum step lies 0.26 ± 0.05 V from that of the stack with no layer, for an unknown cause. So the zero of these shifts is unsure by about that much, and those from the blank were mostly more negative than the measured ones.", "threshold_shift_of_all_cells_V": {"mean": -0.427, "standard_error": 0.062, "cells": 127, "mean_from_the_stack_with_no_layer": -0.159}, "r2SCAN": {"vacuum_step_hafnia_less_silica_eV": -1.631, "slab_gap_eV": 1.571, "highest_filled_state_shares": {"O": 0.84, "Si": 0.01, "Hf": 0.01, "Ce": 0.11, "Lu": 0.03}, "lowest_empty_state_shares": {"O": 0.04, "Si": 0.0, "Hf": 0.0, "Ce": 0.96, "Lu": 0.0}, "threshold_shift_V": 0.402, "largest_force_left_eV_per_angstrom": 0.117, "dopants": {"Ce": {"effective_coordination_number": 4.98, "oxygen_bond_angstrom": 2.218, "share_of_its_oxygens_on_Si": 0.27, "share_of_its_oxygens_on_Hf": 0.5}, "Lu": {"effective_coordination_number": 4.68, "oxygen_bond_angstrom": 2.164, "share_of_its_oxygens_on_Si": 0.44, "share_of_its_oxygens_on_Hf": 0.44}}, "Si_O_Si_bridges": 43, "oxygens_on_one_Si": 10, "O_O_bonds": 0}, "structure_from_the_learned_potentials": {"cell_angstrom": [10.5, 10.5, 29.0], "elements": "O Si O O Si Si O O O O O Si O Si O Si O O Si O O O O Si Si O Si O Si O Si O O O Si Si O O Si O O O Si O Si O Si Si Si O O O Si Si O O O Si O O O O O O O Si O O O O O O O O O Hf Hf O O O O O O O O Hf O O O O O O O Hf O O O O O O Hf Hf O O O O Hf O Hf Hf O O O Hf Hf O O O O Hf O O O Hf O Hf O O O Hf Hf Hf O Hf O Hf O Hf Hf Hf Hf O O Hf O O O O Ce O O Ce O O Ce O O O O Ce Lu Lu O Ce O Ce O", "tags": "10000011001001100010110110111100101010111001000100110000111000100000101021221112222212211222121221111221111112211112122111212222222222111122111111111111111111111111111", "positions_angstrom": [[8.521, 9.381, 9.449], [5.124, 1.172, 6.033], [5.323, 3.706, 8.371], [8.865, 1.651, 5.736], [7.66, 2.62, 6.255], [10.136, 1.412, 6.706], [5.044, 0.995, 12.422], [3.408, 0.234, 10.508], [8.237, 4.099, 6.002], [4.528, 6.225, 8.377], [8.278, 8.121, 11.59], [8.641, 9.618, 7.863], [7.549, 8.554, 5.011], [3.437, 0.913, 12.016], [3.144, 2.497, 11.734], [0.167, 6.698, 8.397], [8.772, 8.165, 7.161], [3.753, 8.69, 8.838], [2.693, 9.884, 9.294], [9.89, 0.076, 7.584], [9.77, 4.217, 9.826], [6.503, 9.941, 11.038], [0.75, 8.021, 7.601], [9.293, 5.53, 10.6], [8.64, 8.373, 15.475], [2.434, 0.303, 7.897], [7.341, 8.736, 10.411], [7.746, 5.599, 10.924], [2.388, 3.469, 10.72], [3.313, 4.354, 9.76], [5.025, 7.752, 8.421], [9.002, 6.321, 5.192], [6.127, 1.86, 10.108], [10.246, 2.674, 7.734], [9.315, 1.552, 11.856], [6.013, 2.256, 8.568], [0.952, 8.433, 13.332], [3.163, 4.462, 6.974], [10.308, 2.766, 9.365], [1.585, 4.47, 11.7], [7.699, 1.537, 12.196], [3.552, 1.296, 5.653], [1.809, 5.321, 6.671], [10.082, 0.255, 12.433], [9.44, 5.14, 6.221], [1.423, 5.681, 8.224], [2.34, 0.419, 6.287], [0.322, 4.269, 12.688], [8.935, 7.883, 5.552], [7.305, 10.165, 7.138], [1.351, 9.3, 9.964], [10.023, 2.884, 12.468], [4.047, 4.688, 8.366], [1.264, 8.144, 6.052], [5.156, 1.198, 7.671], [0.493, 4.634, 5.951], [6.28, 7.892, 9.501], [6.337, 0.976, 11.457], [9.462, 1.661, 10.213], [9.471, 5.82, 7.698], [0.996, 1.225, 5.881], [10.416, 8.448, 5.148], [9.923, 5.565, 12.156], [2.024, 6.709, 5.805], [6.22, 2.295, 5.543], [6.49, 9.203, 6.09], [7.465, 2.416, 7.859], [5.609, 8.139, 6.946], [10.127, 6.845, 9.93], [2.268, 9.375, 5.764], [1.357, 2.63, 9.792], [5.518, 10.246, 5.355], [4.402, 5.104, 23.939], [7.774, 6.514, 19.097], [6.887, 10.353, 22.171], [8.362, 3.354, 23.558], [6.845, 8.464, 18.615], [0.374, 8.588, 20.335], [0.003, 3.572, 18.102], [1.637, 3.35, 22.172], [4.404, 8.602, 23.935], [6.884, 3.354, 22.176], [9.609, 3.362, 21.971], [4.405, 1.603, 23.936], [3.29, 5.618, 14.638], [5.772, 5.104, 22.466], [4.362, 10.355, 21.978], [5.312, 3.274, 18.383], [8.487, 1.302, 19.325], [1.637, 6.85, 22.175], [1.962, 1.598, 23.986], [9.657, 1.606, 23.924], [5.432, 7.023, 18.148], [0.523, 5.101, 22.457], [3.039, 1.579, 19.824], [7.216, 8.605, 23.987], [1.961, 5.098, 23.987], [5.223, 4.947, 16.485], [3.695, 8.104, 14.94], [7.936, 8.534, 16.944], [9.502, 3.215, 19.802], [0.526, 8.599, 22.455], [4.358, 6.856, 21.98], [7.678, 3.669, 19.246], [5.53, 8.53, 20.32], [0.301, 1.642, 20.313], [6.702, 1.778, 18.544], [0.333, 10.199, 18.244], [0.943, 10.16, 14.524], [0.527, 1.6, 22.454], [7.217, 1.602, 23.986], [3.016, 10.25, 18.023], [6.021, 5.535, 13.893], [4.227, 10.351, 19.766], [1.487, 5.207, 18.529], [1.962, 8.602, 23.986], [7.1, 2.118, 16.614], [6.886, 6.853, 22.176], [1.639, 10.351, 22.169], [3.999, 3.359, 19.864], [1.341, 5.365, 16.467], [8.418, 4.427, 14.277], [9.655, 5.106, 23.932], [6.428, 5.085, 18.33], [9.657, 8.602, 23.927], [8.363, 6.852, 23.559], [4.357, 3.359, 21.981], [9.61, 6.854, 21.97], [7.215, 5.103, 23.989], [3.107, 3.349, 23.565], [8.363, 10.352, 23.556], [5.774, 1.603, 22.464], [9.613, 10.354, 21.97], [3.109, 10.35, 23.562], [0.211, 6.937, 18.293], [1.71, 8.614, 18.188], [5.535, 1.61, 20.349], [4.09, 6.894, 19.819], [3.109, 6.849, 23.565], [5.775, 8.604, 22.464], [9.747, 10.346, 19.894], [5.431, 5.178, 20.23], [5.892, 10.335, 18.445], [9.516, 7.026, 19.876], [7.326, 7.929, 14.546], [0.012, 5.11, 20.229], [4.517, 2.796, 14.845], [8.378, 8.862, 19.84], [7.767, 6.296, 13.092], [9.524, 9.656, 15.036], [0.752, 4.498, 14.207], [6.493, 3.527, 15.191], [1.463, 8.842, 16.1], [2.455, 0.339, 13.159], [9.698, 4.87, 16.002], [9.608, 6.999, 15.271], [2.871, 5.114, 20.066], [2.697, 3.538, 17.988], [2.788, 6.825, 18.165], [1.648, 1.505, 17.918], [1.67, 7.085, 14.855], [10.488, 8.89, 11.464], [7.781, 4.915, 16.803], [2.894, 3.815, 15.464], [3.021, 8.65, 19.918], [5.069, 6.902, 15.473], [1.41, 1.372, 15.812]]}, "structure_after_r2SCAN": {"cell_angstrom": [10.5, 10.5, 29.0], "elements": "O Si O O Si Si O O O O O Si O Si O Si O O Si O O O O Si Si O Si O Si O Si O O O Si Si O O Si O O O Si O Si O Si Si Si O O O Si Si O O O Si O O O O O O O Si O O O O O O O O O Hf Hf O O O O O O O O Hf O O O O O O O Hf O O O O O O Hf Hf O O O O Hf O Hf Hf O O O Hf Hf O O O O Hf O O O Hf O Hf O O O Hf Hf Hf O Hf O Hf O Hf Hf Hf Hf O O Hf O O O O Ce O O Ce O O Ce O O O O Ce Lu Lu O Ce O Ce O", "tags": "10000011001001100010110110111100101010111001000100110000111000100000101021221112222212211222121221111221111112211112122111212222222222111122111111111111111111111111111", "positions_angstrom": [[8.507, 9.422, 9.453], [5.124, 1.172, 6.033], [5.323, 3.706, 8.371], [8.865, 1.651, 5.736], [7.66, 2.62, 6.255], [10.136, 1.412, 6.706], [4.963, 0.966, 12.441], [3.388, 0.24, 10.489], [8.237, 4.099, 6.002], [4.528, 6.225, 8.377], [8.22, 8.126, 11.517], [8.641, 9.618, 7.863], [7.549, 8.554, 5.011], [3.357, 0.948, 11.98], [3.183, 2.538, 11.655], [0.167, 6.698, 8.397], [8.772, 8.165, 7.161], [3.753, 8.69, 8.838], [2.698, 9.888, 9.273], [9.89, 0.076, 7.584], [9.766, 4.231, 9.777], [6.42, 9.944, 10.99], [0.75, 8.021, 7.601], [9.23, 5.54, 10.504], [8.178, 8.546, 15.058], [2.434, 0.303, 7.897], [7.293, 8.772, 10.368], [7.671, 5.63, 10.714], [2.344, 3.481, 10.692], [3.258, 4.374, 9.733], [5.025, 7.752, 8.421], [9.002, 6.321, 5.192], [6.055, 1.869, 10.111], [10.246, 2.674, 7.734], [9.179, 1.577, 11.755], [6.013, 2.256, 8.568], [0.745, 8.567, 13.16], [3.163, 4.462, 6.974], [10.273, 2.764, 9.348], [1.505, 4.447, 11.683], [7.593, 1.536, 12.158], [3.552, 1.296, 5.653], [1.809, 5.321, 6.671], [9.975, 0.29, 12.298], [9.44, 5.14, 6.221], [1.423, 5.681, 8.224], [2.34, 0.419, 6.287], [0.187, 4.265, 12.593], [8.935, 7.883, 5.552], [7.305, 10.165, 7.138], [1.341, 9.304, 9.892], [9.886, 2.894, 12.356], [4.047, 4.688, 8.366], [1.264, 8.144, 6.052], [5.156, 1.198, 7.671], [0.493, 4.634, 5.951], [6.277, 7.892, 9.474], [6.23, 0.967, 11.446], [9.343, 1.677, 10.125], [9.471, 5.82, 7.698], [0.996, 1.225, 5.881], [10.416, 8.448, 5.148], [9.799, 5.559, 12.07], [2.024, 6.709, 5.805], [6.22, 2.295, 5.543], [6.49, 9.203, 6.09], [7.465, 2.416, 7.859], [5.609, 8.139, 6.946], [10.099, 6.868, 9.908], [2.268, 9.375, 5.764], [1.305, 2.593, 9.817], [5.518, 10.246, 5.355], [3.923, 5.389, 23.551], [7.28, 6.783, 18.726], [6.407, 10.638, 21.784], [7.882, 3.638, 23.171], [6.35, 8.72, 18.202], [-0.095, 8.872, 19.94], [-0.462, 3.86, 17.737], [1.157, 3.635, 21.785], [3.925, 8.887, 23.548], [6.404, 3.639, 21.788], [9.13, 3.647, 21.583], [3.925, 1.888, 23.548], [2.994, 5.946, 14.284], [5.292, 5.389, 22.078], [3.882, 10.64, 21.591], [4.851, 3.516, 17.977], [8.015, 1.601, 18.988], [1.157, 7.135, 21.787], [1.483, 1.883, 23.598], [9.177, 1.89, 23.537], [4.954, 7.267, 17.744], [0.044, 5.386, 22.07], [2.581, 1.86, 19.465], [6.737, 8.889, 23.599], [1.482, 5.383, 23.6], [4.754, 5.158, 16.11], [3.377, 8.403, 14.932], [7.374, 8.676, 16.485], [9.022, 3.49, 19.438], [0.047, 8.884, 22.068], [3.879, 7.14, 21.593], [7.212, 3.944, 18.855], [5.082, 8.796, 19.929], [-0.162, 1.926, 19.92], [6.242, 2.037, 18.17], [-0.153, 10.496, 17.887], [0.582, 10.37, 14.266], [0.047, 1.884, 22.067], [6.738, 1.887, 23.598], [2.538, 10.516, 17.714], [5.749, 5.623, 13.578], [3.768, 10.628, 19.394], [1.029, 5.502, 18.24], [1.483, 8.886, 23.599], [6.755, 2.319, 16.278], [6.406, 7.138, 21.789], [1.16, 10.636, 21.782], [3.548, 3.641, 19.482], [0.946, 5.682, 16.177], [8.133, 4.439, 14.014], [9.176, 5.39, 23.544], [5.973, 5.34, 17.93], [9.177, 8.887, 23.539], [7.883, 7.136, 23.172], [3.877, 3.644, 21.593], [9.13, 7.139, 21.583], [6.735, 5.388, 23.601], [2.628, 3.634, 23.177], [7.883, 10.637, 23.169], [5.294, 1.888, 22.077], [9.133, 10.639, 21.583], [2.63, 10.634, 23.174], [-0.291, 7.196, 17.934], [1.217, 8.9, 17.943], [5.067, 1.889, 19.97], [3.639, 7.169, 19.453], [2.629, 7.134, 23.177], [5.295, 8.889, 22.076], [9.257, 10.635, 19.516], [4.965, 5.438, 19.837], [5.427, 10.603, 18.062], [9.012, 7.308, 19.49], [6.903, 8.119, 14.069], [-0.464, 5.388, 19.867], [4.112, 2.975, 14.589], [7.913, 9.143, 19.379], [7.562, 6.336, 12.863], [9.115, 9.799, 14.706], [0.509, 4.423, 14.136], [6.11, 3.688, 14.832], [1.016, 9.1, 15.884], [2.274, 0.44, 13.049], [9.322, 5.046, 15.724], [9.095, 7.13, 14.863], [2.408, 5.402, 19.756], [2.239, 3.843, 17.697], [2.292, 7.117, 17.875], [1.183, 1.766, 17.596], [1.428, 7.365, 14.729], [10.387, 8.903, 11.284], [7.308, 5.193, 16.391], [2.647, 4.182, 15.287], [2.571, 8.931, 19.618], [4.823, 7.167, 15.066], [0.948, 1.555, 15.522]]}, "run_times": ["melt and quench of 2 cells with the learned potential PET-MAD, 64 runs (167 atoms): 2,022 to 11,481 s each on 4 vCPUs (AMD EPYC, Intel Xeon).", "r²SCAN relaxation, 128 runs (167 atoms): 419 to 11,751 s each on 16 vCPUs (AMD EPYC, Intel Xeon).", "HSE06 single point, 4 runs (167 atoms): 603 to 1,278 s each on 16 vCPUs (AMD EPYC, Intel Xeon)."]}